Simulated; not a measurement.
{"formula": "GeBSe4", "space_group": "I4_1/a", "property": "optical response and colour of a metal", "method": {"name": "r²SCAN+rVV10", "program": "dft", "known_error": "In our tests on 21 metals, its reflectance near 633 nm missed the measured one by 4 percentage points in the median, but by 19 to 28 in copper, TiN and AuAl₂, and in an earlier test by 38 in VN."}, "notes": ["The spectrum is that of independent particles, without local fields or spin–orbit coupling. The free electrons' damping isn't calculated, but taken as 0.1 eV. The transitions between bands are smeared by 0.1 eV, and their lifetimes, which would smooth peaks and dips, are left out.", "A reflectance is a flat surface's at normal incidence, and the colour is that of its mirror reflection in daylight. They and ε are means over polarisations. The film is free-standing and has that mean ε, and the sunlight is AM1.5G. The sphere is far smaller than the wavelength, and a value for a range is a mean over photon energy.", "Local fields would change ε most for light polarised perpendicular to its layers.", "The lowest plasmon is taken as the first energy at which ε₁ rises through zero with an ε₂ under 2, or under 5 if that zero is sharp. The strongest peak of energy loss can lie far higher."], "values": {"unscreened_plasma_energy_of_free_electrons_eV": 3.14, "least_unscreened_plasma_energy_over_polarisations_eV": 0.25, "polarisation_of_plasmon_and_onset": "across c", "lowest_plasmon_eV": 1.42, "interband_onset_eV": null, "width_of_clear_window_above_plasmon_eV": 0.08, "reflectance_percent": {"450 nm": 22, "550 nm": 18, "633 nm": 16, "650 nm": 16}, "permittivity_at_633_nm": {"ε1": 5.2, "ε2": 1.4}, "interband_ε2": {"0.5 eV": 3.7, "0.75 eV": 0.89, "1 eV": 0.45, "1.25 eV": 0.48, "1.5 eV": 0.77, "2 eV": 1.3, "3 eV": 1.9, "5 eV": 6.3}, "colour_CIELAB": {"L*": 50, "a*": -1, "b*": -6, "C*": 6}, "sunlight_absorbed_by_an_opaque_piece_percent": 69, "daylight_through_a_10_nm_film_percent": 80, "width_of_hyperbolic_range_eV": 0.77, "absorption_of_a_small_sphere_in_water_um2_per_um3": {"400 to 700 nm": 5.5, "700 to 1350 nm": 15}, "mean_interband_ε2_from_800_to_2500_nm": 0.89}, "structure": {"origin_choice": 2, "cell": {"a": 4.836, "c": 23.168}, "sites": [["Ge", "4a", 0, 0.25, 0.125], ["B", "4b", 0, 0.25, 0.625], ["Se", "16f", 0.2226, 0.0251, 0.6857]], "relaxed_in": "r²SCAN+rVV10", "starting_structure": "a calculated one from the Alexandria database"}, "ground_state": {"method": "r²SCAN+rVV10", "program": "dft", "energy_above_hull_meV_per_atom": 77, "magnetic_order": "none"}, "notes_on_the_results": {"notes": ["The free electrons' plasma energy is 3.14 eV (3.8 across c and 0.2 along c). The plasmon is given for light polarised across c, where the crystal conducts best. With the transitions between bands, the lowest plasmon lies at 1.42 eV, where that polarisation's ε₁ rises through zero and ε₂, with the free electrons' part, is 1.4. By axis, the lowest plasmons are: 1.42 eV across c and 0.53 eV along c.", "Up to 8 eV, the mean ε₂ of the transitions between bands has local peaks of 2.7 at 2.8 eV, 9.3 at 4.4 eV and 11 at 5.9 eV. For light polarised across c, the ε₂ of the transitions between bands is already over 1 at 0.3 eV, the lowest energy that is looked at, so no onset is given. But it falls under 1 higher up. Counting only energies below 5 eV, it stays there longest from 0.81 eV, and that stretch ends at 1.50 eV. It stays under 1 from the plasmon up to 1.50 eV, which is a clear window of 0.08 eV, less than the transitions are smeared by.", "At 633 nm, depending on the polarisation, it reflects 13% across c and 22% along c, a contrast of 9 points.", "Between 0.5 and 5 eV, a small sphere of it in water absorbs with its most prominent peak at 1.21 eV, where its cross-section for each volume is 61 μm² per μm³ and ε is −3.4 + 1.4i for the polarisation that absorbs most. The sphere's plasmon needs ε₁ near −3.5 and a small ε₂.", "From 0.55 eV to 1.32 eV the crystal is hyperbolic: ε₁ is negative for one polarisation and positive for another, and in both larger in size than ε₂. The loss matters least at 0.84 eV, where ε is −16 + 3.3i across c and 5.3 + 0.16i along c. Its lower end is set by the positive ε₁, and just beyond it ε is 0.45 + 0.73i along c. Its upper end is set by the negative ε₁, and just beyond it ε is −1.3 + 1.3i across c.", "The remaining notes are on the crystal's structure and ground state.", "The crystal's relaxation began in space group P-1 with 12 atoms in the primitive cell, and ended within 0.03 Å of the higher symmetry of space group I4_1/a."]}, "run_times": {"this_property": ["r²SCAN+rVV10 single point with independent-particle optics (12 atoms, 270 k-points, 135-point k-mesh for the optics, 159 bands, k·p interpolation between the k-points): 64 s on 16 vCPUs (AMD EPYC)."]}}